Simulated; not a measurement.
{"formula": "MnRh7", "space_group": "Fm-3m", "property": "band gap", "method": {"name": "HSE06, without phonons or spin–orbit coupling", "program": "dft", "known_error": "In our tests HSE06 closed several narrow gaps, of up to 0.3 eV, and an optical one of 0.75 eV. A zero can also be false where the real crystal has a lower symmetry."}, "notes": ["The remaining notes are on the crystal's structure and ground state.", "r²SCAN can give a metal moments that are too large, or that the real one lacks, and can choose the wrong order."], "caution": "The crystal's structure or ground state is in some doubt; see the notes after the results.", "structure": {"cell": {"a": 7.603}, "sites": [["Mn", "4a", 0, 0, 0], ["Rh", "4b", 0.5, 0.5, 0.5], ["Rh", "24d", 0, 0.25, 0.25]], "relaxed_in": "r²SCAN", "starting_structure": "a calculated one from the Open Quantum Materials Database"}, "values": {"band_gap_eV": 0.0}, "ground_state": {"method": "r²SCAN", "program": "dft", "energy_above_hull_meV_per_atom": 0, "band_gap_eV": 0.0, "magnetic_order": "antiferromagnetic"}, "notes_on_the_results": {"notes": ["The remaining notes are on the crystal's structure and ground state.", "In its magnetic order, a distortion strains the crystal by up to 0.2%, which is averaged out in the structure that is given."]}, "run_times": {"this_property": ["HSE06 single point with band energies (16 atoms, 64 k-points, bands at 2 k-points, spin-polarised): 96 s on 16 vCPUs (AMD EPYC).", "HSE06 single point (16 atoms, 64 k-points, spin-polarised): 37 s on 16 vCPUs (AMD EPYC).", "Together these used 35 vCPU-minutes."]}}